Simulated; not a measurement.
{"formula": "KAlAs2O7", "space_group": "P-1", "property": "Seebeck coefficient against doping and temperature", "of": {"carriers": "holes"}, "method": {"name": "Boltzmann equation at a constant relaxation time, on r²SCAN's bands with spin–orbit coupling", "program": "The DFT code and BoltzTraP2 26.3.1", "known_error": "In our only tests with gaps over 1 eV in r²SCAN, on three oxides and TiCoSb, whose gaps reach 2.2 eV, it fell short of all 14 measured coefficients, typically by a third."}, "notes": ["BoltzTraP2 interpolated the bands from 156 k-points that symmetry leaves distinct, and misses further points near the edges by about 1 meV.", "Each mass is that of one parabolic band with as many holes and the same conductivity or Seebeck coefficient.", "The values without an axis are for grains of all orientations side by side. In so low a symmetry the axes are the conductivity's principal ones, which are found anew at each doping and temperature.", "While one sign of carrier conducts, the coefficient depends on how the relaxation time changes with energy, and not on its length. The second set of values has scattering in proportion to the density of states, which in doped crystals missed measurements by more, nearly always falling short, and sometimes had the wrong sign.", "Doping only moves the Fermi level in the static crystal's bands, which is crude at 10²¹ per cm³. Phonon drag and polarons are left out, and whether the crystal can be so doped or so heated isn't calculated.", "The remaining notes are on the crystal's structure and ground state.", "The gap in r²SCAN is typically 20 to 30% too narrow, by our tests."], "caution": "Some of these results are doubtful; see the notes after them.", "values": {"net_doping_per_cm3": [1e+18, 1e+19, 1e+20, 1e+21], "seebeck_coefficient_microvolt_per_K": {"300 K": [714, 515, 318, 128], "600 K": [765, 566, 368, 167], "900 K": [795, 597, 398, 199]}, "seebeck_coefficient_with_scattering_by_density_of_states_microvolt_per_K": {"300 K": [677, 478, 283, 110], "600 K": [747, 548, 350, 154], "900 K": [777, 578, 380, 180]}, "seebeck_coefficient_by_axis_microvolt_per_K": {"best conducting": {"300 K": [724, 526, 329, 143], "600 K": [772, 574, 375, 173], "900 K": [795, 597, 398, 196]}, "second": {"300 K": [700, 501, 303, 105], "600 K": [748, 549, 351, 151], "900 K": [783, 585, 386, 188]}, "third": {"300 K": [708, 510, 310, 111], "600 K": [768, 570, 372, 177], "900 K": [819, 620, 423, 230]}}, "conductivity_over_relaxation_time_1e18_per_ohm_m_s": {"300 K": [0.0048, 0.048, 0.47, 4.2], "600 K": [0.0035, 0.035, 0.35, 3.2], "900 K": [0.0026, 0.026, 0.26, 2.4]}, "conductivity_over_relaxation_time_by_axis_1e18_per_ohm_m_s": {"best conducting": {"300 K": [0.0077, 0.077, 0.76, 7.4], "600 K": [0.0062, 0.062, 0.61, 5.7], "900 K": [0.0047, 0.047, 0.47, 4.3]}, "second": {"300 K": [0.0047, 0.047, 0.46, 3.7], "600 K": [0.0031, 0.03, 0.3, 2.5], "900 K": [0.0021, 0.021, 0.21, 1.8]}, "third": {"300 K": [0.002, 0.02, 0.19, 1.6], "600 K": [0.0014, 0.014, 0.14, 1.2], "900 K": [0.0011, 0.011, 0.11, 1.0]}}, "fermi_level_below_the_valence_band_top_eV": {"300 K": [-0.16, -0.1, -0.04, 0.04], "600 K": [-0.37, -0.25, -0.13, 0.01], "900 K": [-0.59, -0.42, -0.24, -0.04]}, "conductivity_mass_in_electron_masses": {"300 K": [5.9, 5.9, 6.0, 6.7], "600 K": [7.9, 7.9, 8.0, 8.9], "900 K": [11, 11, 11, 12]}, "seebeck_mass_in_electron_masses": {"300 K": [5.5, 5.5, 5.5, 4.9], "600 K": [4.1, 4.1, 4.0, 3.6], "900 K": [3.4, 3.4, 3.4, 3.2]}, "highest_power_factor_over_relaxation_time_1e10_W_per_m_K2_s": {"300 K": 7.6, "600 K": 9.1, "900 K": 9.4}, "doping_at_that_power_factor_per_cm3": {"300 K": 6e+20, "600 K": 8e+20, "900 K": 1e+21}, "seebeck_coefficient_at_that_power_factor_microvolt_per_K": {"300 K": 174, "600 K": 191, "900 K": 199}, "gap_of_these_bands_eV": 4.21}, "structure": {"cell": {"a": 6.21, "b": 6.3, "c": 8.142, "alpha": 96.43, "beta": 104.74, "gamma": 102.87}, "sites": [["K", "1a", 0, 0, 0], ["K", "1b", 0, 0, 0.5], ["Al", "2i", 0.3763, 0.692, 0.2259], ["As", "2i", 0.173, 0.4678, 0.8109], ["As", "2i", 0.4872, 0.2459, 0.3357], ["O", "2i", 0.0955, 0.6909, 0.2775], ["O", "2i", 0.2153, 0.6503, 0.9865], ["O", "2i", 0.2235, 0.6282, 0.6512], ["O", "2i", 0.3191, 0.3825, 0.2198], ["O", "2i", 0.3371, 0.2898, 0.8212], ["O", "2i", 0.4216, 0.9947, 0.2203], ["O", "2i", 0.4564, 0.2468, 0.5328]], "relaxed_in": "r²SCAN", "starting_structure": "a measured one from the Crystallography Open Database"}, "ground_state": {"method": "r²SCAN", "program": "dft", "energy_above_hull_meV_per_atom": 0, "magnetic_order": "none"}, "notes_on_the_results": {"notes": ["The holes are so heavy that they may hop rather than move in bands, which the calculation assumes.", "The bands have a gap of 4.21 eV, against a gap of 4.21 eV without spin–orbit coupling.", "Within 0.3 eV of their top, the valence bands have maxima at the zone-boundary point k = (0, 0, 0.5) (one valley) and at the zone-boundary point k = (0.5, 0, −0.5) (one valley, 0.20 eV lower). Here k is in the reciprocal axes of the conventional cell. Valleys with a barrier of under 15 meV between them count as one.", "The highest power factor is sought among the dopings of 10¹⁷ to 10²¹ per cm³ that give the coefficient the carriers' own sign, and leave the Fermi level within 0.5 eV of the gap. At 900 K it is still rising at one of those limits."]}, "run_times": {"this_property": ["r²SCAN+SOC single point with band energies, 3 runs (22 atoms, 40 k-points): from 45 s (bands at 20 k-points) to 93 s (bands at 102 k-points) on 16 vCPUs (Intel Xeon), summing to 3.5 min.", "BoltzTraP2, band interpolation and Boltzmann transport (22 atoms, 15 bands, 156 irreducible k-points): 5 s on 4 vCPUs (AMD EPYC).", "BoltzTraP2, band interpolation and search for valleys (22 atoms, 15 bands, 156 irreducible k-points): 2 s on 4 vCPUs (AMD EPYC).", "Together these used 56 vCPU-minutes."]}}